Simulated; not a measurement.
{"formula": "SrWON2", "space_group": "Pmc2_1", "property": "relaxed structure and formation energy", "method": {"name": "r²SCAN", "program": "our DFT code", "known_error": "On compounds other than oxides and halides in our tests, it missed measured formation enthalpies by 0.06 eV per atom and volumes by 1.6% on average. Its competing phases and elements may have used any of our builds. Put on one zero, their energies agreed within 0.13 meV per atom in nine of ten, but about one magnetic run in fifty ended in another state."}, "notes": ["A learned potential took the relaxation's first steps, and DFT finished it. No distortion of lower symmetry was looked for, except any that an order of spins or orbitals brings, so the crystal may be unstable against one.", "The values with spin–orbit coupling rest on a further run, with no atom moved. All the others leave it out. In our tests on six compounds, our DFT code and VASP differed by 0.01 eV per atom on average in the coupling's effect on the formation energy.", "The hull is built from a list of measured and predicted phases of these elements, in the same method. Most of those were relaxed by a learned potential and then loosely by DFT, which in a few left the potential's cell as it was.", "In our tests the cohesive energies of 22 transition metals missed by 0.4 eV per atom on average, and a compound carries its elements' errors in proportion.", "A label such as N1 counts that element's sites, in the structure's order.", "The formation energy is relative to fcc Sr (ferromagnetic in r²SCAN, unlike the real metal; the moments lower that metal by about 8 meV per Sr atom), bcc W, O₂ molecules and N₂ molecules."], "caution": "Some of these results are doubtful; see the notes after them.", "values": {"formation_energy_eV_per_atom": -1.575, "energy_above_hull_meV_per_atom": 30, "cohesive_energy_eV_per_atom": 6.01, "band_gap_eV": 0.65, "gap_is_direct": false, "least_direct_gap_eV": 1.32, "density_g_per_cm3": 8.08, "volume_Å3_per_atom": 12.97, "magnetic_order": "none", "formation_energy_with_spin_orbit_eV_per_atom": -1.563, "band_gap_with_spin_orbit_eV": 0.63, "least_direct_gap_with_spin_orbit_eV": 1.18, "dimensions_of_bonding": 3, "is_polar": true, "nearest_neighbours_Å": {"W–N": 1.8, "W–O": 1.91, "Sr–O": 2.57}, "neighbours": {"Sr": "4 O (2 at 2.57 and 2 at 2.98 Å) and 8 N at 2.65 to 3.16 Å [SrO₄N₈ cuboctahedron]", "W": "4 N (1 at 1.80, 2 at 1.98 and 1 at 2.11 Å) and 2 O at 1.91 and 2.42 Å [WN₄O₂ octahedron, uneven bonds, angles 80 to 101°]", "O": "2 W at 1.91 and 2.42 Å and 4 Sr (2 at 2.57 and 2 at 2.98 Å)", "N1": "2 W at 1.80 and 2.11 Å (177° apart) and 4 Sr (2 at 2.88 and 2 at 2.89 Å)", "N2": "2 W at 1.98 Å (159° apart) and 4 Sr at 2.65 to 3.16 Å"}, "shortest_distances_of_other_pairs_Å": {"Sr–W": 3.45, "Sr–Sr": 3.89, "W–W": 3.89}, "lowest_mixture_of_other_formulas": [{"formula": "Sr2W2O3N3", "space_group": "R-3m", "share_of_atoms": 0.667, "formation_energy_eV_per_atom": -1.944, "structure_is_from": "our own calculations"}, {"formula": "Sr3W2N6", "space_group": "I4/mmm", "share_of_atoms": 0.244, "formation_energy_eV_per_atom": -1.064, "structure_is_by_analogy": true}, {"formula": "W2N3", "space_group": "Cm", "share_of_atoms": 0.056, "formation_energy_eV_per_atom": -0.562, "structure_is_from": "the Materials Project"}, {"formula": "N2", "space_group": "Pa-3", "share_of_atoms": 0.033, "formation_energy_eV_per_atom": -0.016, "structure_is_from": "the Materials Project"}], "energy_above_that_mixture_meV_per_atom": 13}, "structure": {"cell": {"a": 3.885, "b": 5.75, "c": 5.807}, "sites": [["Sr", "2b", 0.5, 0.2706, 0], ["W", "2a", 0, 0.2269, 0.5101], ["O", "2a", 0, 0.4936, 0.1875], ["N", "2a", 0, 0.0124, 0.7348], ["N", "2b", 0.5, 0.2545, 0.4553]], "relaxed_in": "r²SCAN", "before_relaxation": {"source": "a calculated one from the Open Quantum Materials Database", "space_group": "Pmc2_1", "cell": {"a": 7.826, "b": 5.751, "c": 5.761}, "sites": [["Sr", "2a", 0, 0.2304, 0], ["Sr", "2b", 0.5, 0.2317, 0.0023], ["W", "4c", 0.249, 0.2717, 0.4921], ["O", "4c", 0.2593, 0.0009, 0.7937], ["N", "2a", 0, 0.2264, 0.5401], ["N", "2b", 0.5, 0.2616, 0.5393], ["N", "4c", 0.2404, 0.4972, 0.2703]]}}, "notes_on_the_results": {"notes": ["With a gap as narrow as this crystal's, r²SCAN can put the wrong valley lowest, as it does in Ge.", "The crystal's relaxation began in space group Pmc2_1 with 20 atoms in the primitive cell, and ended within 0.03 Å of a smaller cell in that group.", "Through its 4 O and 8 N, Sr shares faces with 6 Sr and 8 W, and corners with 12 Sr. Through its 2 O and 4 N, W shares faces with 8 Sr, and corners with 6 W (W–N/O–W 159 to 177°).", "The crystal lies 30 meV per atom above another structure of this formula, one from OQMD in space group P1. That structure has a formation energy of −1.605 eV per atom and 12.9 Å³ per atom, and is listed with 20 atoms in its primitive cell. On its own mesh of k-points, that structure's gap is 0.9 eV in r²SCAN (a full calculation, which looks between those k-points, may find it up to 1 eV narrower, or closed).", "No moments survive from a start with parallel spins.", "The band gap is indirect, from the zone-boundary point k = (0.5, 0, 0) to Γ. The least direct gap lies at a point near k = (0.5, 0.19, 0). Here k is in the reciprocal axes of the conventional cell.", "At its size, the gap in r²SCAN is typically 20 to 40% too narrow, by our tests, and can be under half the real one."]}, "run_times": {"relaxation_and_ground_state": ["The learned potential PET-MAD, first guess at the structure, which DFT may not use (20 atoms): 22 s on 4 vCPUs (AMD EPYC).", "Our DFT code, r²SCAN single point, 6 runs: from 10 s (10 atoms, 90 k-points) to 54 s (20 atoms, 192 k-points) on 4 vCPUs (Intel Xeon), summing to 2.9 min.", "Our DFT code, r²SCAN relaxation, 3 runs (20 atoms): from 23 s (150 k-points, 2 steps) to 31 s (72 k-points, 5 steps) on 16 vCPUs (Intel Xeon), summing to 81 s.", "Our DFT code, r²SCAN relaxation (10 atoms, 144 k-points, 2 steps): 14 s on 4 vCPUs (Intel Xeon).", "Our DFT code, r²SCAN single point with band energies (10 atoms, 160 k-points, bands at 176 k-points): 17 s on 16 vCPUs (Intel Xeon).", "Our DFT code, r²SCAN single point with band energies, 2 runs (10 atoms, 160 k-points): 15 s (bands at 7 k-points) and 23 s (bands at 39 k-points) on 4 vCPUs (Intel Xeon).", "Our DFT code, r²SCAN+SOC single point with band energies (10 atoms, 90 k-points, bands at 13 k-points): 8 s on 16 vCPUs (Intel Xeon).", "Together these used 45 vCPU-minutes."]}}